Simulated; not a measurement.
{"formula": "Nd3IrO7", "space_group": "Pm", "property": "band gap and magnetic moments under pressure", "method": {"name": "r²SCAN, from cells of slightly less and more volume with the shape and atoms relaxed, at 0 K", "program": "our DFT code", "known_error": "In our tests of r²SCAN on nine mostly stiff crystals without moments, the gap's dE/d ln V was on average 1.0 eV from the measured one and its dE/dP 7 meV per GPa, though a soft crystal's error per GPa can be many times that, and those tests say nothing of a magnet's slopes; none of those tests used our PAW files with 4f in the core."}, "notes": ["The slopes leave out spin–orbit coupling, which can change them.", "The remaining notes are on the crystal's structure and ground state.", "The crystal's structure is within 0.1 Å of space group Amm2.", "Nd is calculated as trivalent, with its 4f electrons held in the core, so their moment and levels are left out. Its PAW file is pslibrary's, regenerated with an added f projector that was set by agreement with VASP.", "The ground state's values with spin–orbit coupling are our DFT code's without it, plus the changes that VASP finds in r²SCAN, since our DFT code can't add it with our PAW files that hold 4f electrons in the core.", "The magnetic orders were compared without spin–orbit coupling, which is strong on Ir, and can change which is lowest.", "r²SCAN can choose the wrong magnetic order, or give one to a crystal that really has none."], "caution": "Some of these results are doubtful; see the notes after them.", "values": {"gap_slope_with_pressure_meV_per_GPa": null, "gap_slope_with_log_volume_eV": null, "least_direct_gap_slope_with_log_volume_eV": null, "log_moment_slope_with_log_volume": null, "hydrostatic_bulk_modulus_GPa": null}, "structure": {"cell": {"a": 6.606, "b": 7.492, "c": 6.698, "beta": 110.81}, "sites": [["Nd", "1a", 0, 0, 0], ["Nd", "1a", 0.4352, 0, 0.5621], ["Nd", "1b", 0.0528, 0.5, 0.1584], ["Nd", "1b", 0.6064, 0.5, 0.6171], ["Nd", "2c", 0.5565, 0.2473, 0.1203], ["Ir", "2c", 0.0186, 0.2515, 0.5791], ["O", "1a", 0.1075, 0, 0.6736], ["O", "1a", 0.3678, 0, 0.1992], ["O", "1a", 0.6266, 0, 0.9233], ["O", "1b", 0.4219, 0.5, 0.2477], ["O", "1b", 0.6735, 0.5, 0.9757], ["O", "1b", 0.922, 0.5, 0.4829], ["O", "2c", 0.0653, 0.2918, 0.8829], ["O", "2c", 0.3128, 0.2959, 0.6135], ["O", "2c", 0.7093, 0.2095, 0.5226], ["O", "2c", 0.9519, 0.2114, 0.2642]], "relaxed_in": "r²SCAN", "starting_structure": "a calculated one from the Materials Project"}, "ground_state": {"method": "r²SCAN", "program": "our DFT code", "energy_above_hull_meV_per_atom": 10, "band_gap_eV": 0.24, "band_gap_with_spin_orbit_eV": 0.27, "magnetic_order_without_4f_moments": "antiferromagnetic"}, "notes_on_the_results": {"notes": ["Under pressure the cell's shape doesn't follow smoothly, so the numbers that follow may be far off, and don't count as results. With 1% less and more volume (steps of 0.01 in ln V), and the shape and atoms relaxed, in the same magnetic order, the pressure changes by +1.01 and −1.02 GPa, which is a bulk modulus of 102 GPa. Each 1% of volume changes a by 0.22%, b by 0.20% and c by 0.27%, and the angles too. The r²SCAN gap changes by −2 meV when squeezed and by +3 meV when stretched, so dE/d ln V is 0.26 eV and dE/dP is −2.6 meV per GPa. The least direct gap changes by −4 meV when squeezed and by +5 meV when stretched, so its dE/d ln V is 0.48 eV and its dE/dP is −4.8 meV per GPa. The integral of the spin density's size, which is 0.18 μB per atom, changes by −0.16% when squeezed and by +0.14% when stretched, so d ln m/d ln V is 0.15.", "Its elastic constants didn't settle whether the structure is mechanically stable, and these results are for it with its symmetry kept.", "The remaining notes are on the crystal's structure and ground state.", "The crystal's relaxation began in space group Cmcm with 22 atoms in the primitive cell, and didn't keep that symmetry.", "The crystal lies 10 meV per atom above another structure of this formula, one from the Materials Project in space group P2_1/c.", "The pattern of the opposed spins is in doubt, since the order that was lowest in rougher runs seems to lack a change of structure by which the ground state gained.", "The ground state's band edges weren't searched for again with spin–orbit coupling, so its gap with that may be too wide.", "Without a U, the gap in r²SCAN of a compound with moments on an open d shell can be several times too narrow.", "By the formula's charges, its Ir has four 5d electrons, and in an octahedron spin–orbit coupling usually leaves such an ion with no moment (J = 0). So the real crystal may well have no moments on Ir, and no order of them. In our tests K₂OsBr₆ and Ba₂YIrO₆ kept their moments even with the coupling, though both are really non-magnetic (Warzanowski et al., doi:10.1103/PhysRevB.108.125120, 2023; and Hammerath et al., arXiv:1707.06027, 2017)."]}, "run_times": {"this_property": ["Our DFT code, r²SCAN relaxation in a fixed cell, 9 runs (44 atoms, 75 k-points, spin-polarised): from 2.7 min (4 steps) to 13 min (8 steps) on 16 vCPUs, summing to 67 min.", "Our DFT code, r²SCAN single point with band energies, 3 runs (44 atoms, 75 k-points, bands at 79 k-points, spin-polarised): 4.5 to 5.0 min each on 16 vCPUs (Intel Xeon), summing to 14 min.", "Together these used 22 vCPU-hours."]}}